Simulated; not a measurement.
{"formula": "Sn6SiO8", "space_group": "F-43m", "property": "electronic permittivity and Born charges", "method": {"name": "HSE06 perturbation theory, with the ions held, on the structure from r²SCAN", "program": "dft", "known_error": "In our tests of HSE06 on 19 crystals without moments, the electronic permittivity was typically 2% from the measured one, and at worst 35% too low."}, "notes": ["The indices and the reflectance, at normal incidence, hold well below the gap and above the vibrations, and the polarisability is by Clausius and Mossotti's relation.", "Tensors have x along a and y in the plane of a and b, and a Born tensor is that of the atom at its site's listed position, with a row for each direction of the field. An element's sites are numbered in the structure's order.", "The values leave out spin–orbit coupling.", "The remaining notes are on the crystal's structure and ground state.", "The gap in r²SCAN is typically 20 to 30% too narrow, by our tests."], "caution": "Some of these results are doubtful; see the notes after them.", "structure": {"cell": {"a": 10.359}, "sites": [["Sn", "24f", 0.241, 0, 0], ["Si", "4c", 0.25, 0.25, 0.25], ["O", "16e", 0.158, 0.158, 0.158], ["O", "16e", 0.8965, 0.8965, 0.8965]], "relaxed_in": "r²SCAN", "starting_structure": "a calculated one from the Open Quantum Materials Database"}, "values": {"electronic_permittivity": 4.81, "refractive_index": 2.19, "principal_refractive_indices": [2.194, 2.194, 2.194], "birefringence": 0.0, "reflectance_below_the_gap": 0.14, "electronic_polarisability_Å3_per_formula_unit": 37.1, "electronic_permittivity_tensor": [[4.81, 0, 0], [0, 4.81, 0], [0, 0, 4.81]], "born_charges_e": [{"site": "Sn", "mean": 2.8, "tensor": [[4.02, 0, 0], [0, 2.19, 0.24], [0, 0.24, 2.19]]}, {"site": "Si", "mean": 4.01}, {"site": "O1", "mean": -2.75, "tensor": [[-2.75, -0.35, -0.35], [-0.35, -2.75, -0.35], [-0.35, -0.35, -2.75]]}, {"site": "O2", "mean": -2.45, "tensor": [[-2.45, 0.88, 0.88], [0.88, -2.45, 0.88], [0.88, 0.88, -2.45]]}]}, "ground_state": {"method": "r²SCAN", "program": "dft", "energy_above_hull_meV_per_atom": 54, "magnetic_order": "none"}, "notes_on_the_results": {"notes": ["The structure's stability wasn't tested in HSE06. In r²SCAN a vibration at Γ is imaginary, at 89i cm⁻¹.", "The remaining notes are on the crystal's structure and ground state.", "Another structure of this formula, a measured one (COD 9010609) in space group P6_3mc, lies 9 meV per atom below the crystal."]}, "run_times": {"this_property": ["HSE06 single point (15 atoms, 16 k-points): 11 s on 16 vCPUs (AMD EPYC).", "HSE06 DFPT permittivity and Born charges with their ground state, 2 runs (15 atoms): 78 s (16 k-points) and 10 min (4×4×4 k-mesh, 6×6×6 k-mesh for the field's response in a reduced basis, 2×2×2 k-mesh for the exact exchange in that response) on 16 vCPUs (AMD EPYC).", "Together these used 3.1 vCPU-hours."]}}